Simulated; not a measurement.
{"formula": "Hf2TaIn", "space_group": "P4/mmm", "property": "orbital make-up of the electronic states", "method": {"name": "r²SCAN, with Löwdin's projections of the states", "program": "our DFT code", "known_error": "In our tests on 61 crystals, our DFT code and VASP agreed within 0.05 eV on a centre and 1 point on a share nine times in ten, but another choice of orbitals often changes a share by 10 to 60% of itself, and typically moves a centre by 0.1 eV, or by 0.3 for an early metal's d and 0.7 for a metal's p."}, "notes": ["Our DFT code projects the states on free atoms' orbitals, made orthogonal by Löwdin's method, and our own script averages over energy, so counts and shares are approximate.", "A shell's centre is the mean energy of the middle 80% of its filled states, over all its element's atoms, and its marks are the means around their 10% and 90% points. Its count includes its share of the bonds, so a formally empty shell has one too.", "Energies are from the Fermi level, and states are counted down to −17 eV. A shell may have gaps between its marks, so its centre is a mean and needn't be a level. Weight in a distant band can pull a mark far out, and the centre too.", "Densities of states are of both spins, and are converged to about 5%, except beside narrow peaks and in dips. Those at the Fermi level are averaged over about 0.1 eV, so beside a steep edge they take in its tail.", "The rest of the states lies in shells that aren't named, such as most elements' outer s, or in no orbital, as between the atoms. Most metals' empty p shells aren't projected on, so their neighbours' counts and shares take in part of that weight.", "These states are calculated without spin–orbit coupling, which would split Hf 5d, In 5p and Ta 5d."], "values": {"filled_shells": {"Hf 5d": {"electrons_per_atom": 3.0, "centre_eV": -1.62, "lower_mark_eV": -4.3, "upper_mark_eV": -0.3}, "Ta 5d": {"electrons_per_atom": 4.1, "centre_eV": -1.29, "lower_mark_eV": -3.1, "upper_mark_eV": -0.3}, "In 5s": {"electrons_per_atom": 1.1, "centre_eV": -6.11, "lower_mark_eV": -8.1, "upper_mark_eV": -3.1}, "In 5p": {"electrons_per_atom": 2.4, "centre_eV": -2.54, "lower_mark_eV": -6.0, "upper_mark_eV": -0.5}}, "states_at_the_fermi_level_per_eV_per_atom": 0.79, "mean_states_per_eV_per_atom_in_ranges_from_the_fermi_level": {"−1.5 to 0 eV": 1.15, "−0.3 to 0 eV": 1.03, "0 to 0.3 eV": 0.64, "0 to 1.5 eV": 0.54}, "shares_at_the_fermi_level_percent": {"Hf 5d": 46, "Ta 5d": 37, "In 5p": 12, "the rest": 5}, "states_at_the_fermi_level_per_eV_per_atom_of_its_element": {"Hf 5d": 0.72, "Ta 5d": 1.16, "In 5s": 0.014, "In 5p": 0.37}}, "structure": {"cell": {"a": 3.505, "c": 6.782}, "sites": [["Hf", "2g", 0, 0, 0.2326], ["Ta", "1c", 0.5, 0.5, 0], ["In", "1d", 0.5, 0.5, 0.5]], "relaxed_in": "r²SCAN", "starting_structure": "a calculated one from the Alexandria database"}, "ground_state": {"method": "r²SCAN", "program": "our DFT code", "energy_above_hull_meV_per_atom": 24, "magnetic_order": "none"}, "notes_on_the_results": {"notes": ["Within 1.5 eV of the Fermi level the density of states, per eV and atom and averaged over about 0.1 eV, is highest (1.58) at −0.60 eV. It stays above half of that from −1.18 to −0.03 eV. Within 1.5 eV of the Fermi level it is lowest (0.41) at +0.90 eV."]}, "run_times": {"this_property": ["Our DFT code, r²SCAN single point with density of states (4 atoms, 600 k-points, 3,610-point k-mesh for the density of states): 30 s on 4 vCPUs (AMD EPYC)."]}}